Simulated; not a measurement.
{"formula": "Mg2AgGa2", "space_group": "C2/m", "property": "orbital make-up of the electronic states", "method": {"name": "r²SCAN, with Löwdin's projections of the states", "program": "our DFT code", "known_error": "In our tests on 61 crystals, our DFT code and VASP agreed within 0.05 eV on a centre and 1 point on a share nine times in ten, but another choice of orbitals often changes a share by 10 to 60% of itself, and typically moves a centre by 0.1 eV, or by 0.3 for an early metal's d and 0.7 for a metal's p."}, "notes": ["Our DFT code projects the states on free atoms' orbitals, made orthogonal by Löwdin's method, and our own script averages over energy, so counts and shares are approximate.", "A shell's centre is the mean energy of the middle 80% of its filled states, over all its element's atoms, and its marks are the means around their 10% and 90% points. Its count includes its share of the bonds, so a formally empty shell has one too.", "Energies are from the Fermi level, and states are counted down to −12 eV, or −17 for Ga 4s and Ga 4p. A shell may have gaps between its marks, so its centre is a mean and needn't be a level. Weight in a distant band can pull a mark far out, and the centre too.", "Densities of states are of both spins, and are converged to about 5%, except beside narrow peaks and in dips. Those at the Fermi level are averaged over about 0.1 eV, so beside a steep edge they take in its tail.", "The rest of the states lies in shells that aren't named, such as most elements' outer s, or in no orbital, as between the atoms. Most metals' empty p shells aren't projected on, so their neighbours' counts and shares take in part of that weight."], "structure": {"cell": {"a": 9.895, "b": 4.405, "c": 9.321, "beta": 111.92}, "sites": [["Mg", "4i", 0.0317, 0, 0.3417], ["Mg", "4i", 0.1689, 0, 0.0828], ["Ag", "4i", 0.2745, 0, 0.6544], ["Ga", "4i", 0.3717, 0, 0.3982], ["Ga", "4i", 0.4652, 0, 0.1229]], "relaxed_in": "r²SCAN", "starting_structure": "a calculated one from the Alexandria database"}, "values": {"filled_shells": {"Ag 4d": {"electrons_per_atom": 9.8, "centre_eV": -5.65, "lower_mark_eV": -6.4, "upper_mark_eV": -4.6}, "Ga 4s": {"electrons_per_atom": 1.4, "centre_eV": -6.52, "lower_mark_eV": -9.3, "upper_mark_eV": -1.9}, "Ga 4p": {"electrons_per_atom": 3.0, "centre_eV": -3.03, "lower_mark_eV": -6.9, "upper_mark_eV": -0.6}}, "states_at_the_fermi_level_per_eV_per_atom": 0.28, "mean_states_per_eV_per_atom_in_ranges_from_the_fermi_level": {"−1.5 to 0 eV": 0.31, "−0.3 to 0 eV": 0.28, "0 to 0.3 eV": 0.28, "0 to 1.5 eV": 0.3}, "shares_at_the_fermi_level_percent": {"Ga 4p": 68, "Ga 4s": 8, "Ag 4d": 4, "the rest": 20}, "states_at_the_fermi_level_per_eV_per_atom_of_its_element": {"Ag 4d": 0.05, "Ga 4s": 0.058, "Ga 4p": 0.48}}, "ground_state": {"method": "r²SCAN", "program": "our DFT code", "energy_above_hull_meV_per_atom": 42, "magnetic_order": "none"}, "notes_on_the_results": {"notes": ["Within 1.5 eV of the Fermi level the density of states, per eV and atom and averaged over about 0.1 eV, is highest (0.37) at −1.45 eV. Within 1.5 eV of the Fermi level it is lowest (0.27) at +0.10 eV."]}, "run_times": {"this_property": ["Our DFT code, r²SCAN single point with density of states (10 atoms, 9×9×9 k-mesh, 17×17×17 k-mesh for the density of states): 3.0 min on 16 vCPUs (Intel Xeon)."]}}